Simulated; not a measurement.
{"formula": "Sc2MoO6", "space_group": "P4_2/mnm", "property": "Raman spectrum", "method": {"name": "harmonic modes at Γ, from force constants, Born charges and Raman tensors by perturbation theory in r²SCAN, with Placzek's formula for a powder's areas at 532 nm and 300 K, off resonance", "program": "The DFT code, with our own scripts for the modes, their symmetries and their areas", "known_error": "In our tests on 40 insulators, half of 110 measured Raman lines were met within 1.4%, and nine in ten within 7%; the line of largest area was the one that is measured strongest in 8 of 10 crystals (whose spectra we took from memory), and no efficiency was set against a measured one."}, "notes": ["Strongest means of largest area. Widths aren't calculated, and a narrow line may stand taller.", "Only a few kinds of bond are examined in naming a mode's motion, so it may also stretch others.", "The remaining notes are on the crystal's structure and ground state.", "The gap in r²SCAN is typically 20 to 30% too narrow, by our tests."], "caution": "Some of these results are doubtful; see the notes after them.", "values": {"lines_allowed_by_symmetry": 16, "strongest_line_cm-1": 812, "strongest_line_percent_of_area": 39, "strongest_line_efficiency_1e-9_per_cm_per_sr": 910, "total_efficiency_1e-9_per_cm_per_sr": 2300, "lines": [{"frequency_cm-1": 124, "symmetry": "B1g", "area_percent_of_strongest": 2, "kinetic_energy_and_motion": "O 100%"}, {"frequency_cm-1": 140, "symmetry": "Eg", "area_percent_of_strongest": 1, "kinetic_energy_and_motion": "Sc 87%"}, {"frequency_cm-1": 242, "symmetry": "Eg", "area_percent_of_strongest": 3, "kinetic_energy_and_motion": "Sc 59%, O 41%"}, {"frequency_cm-1": 283, "symmetry": "Eg", "area_percent_of_strongest": "<1", "kinetic_energy_and_motion": "O 63%, Sc 37%"}, {"frequency_cm-1": 331, "symmetry": "A1g", "area_percent_of_strongest": "<1", "kinetic_energy_and_motion": "Sc 95%"}, {"frequency_cm-1": 358, "symmetry": "B2g", "area_percent_of_strongest": "<1", "kinetic_energy_and_motion": "Sc 78%, O 22%"}, {"frequency_cm-1": 393, "symmetry": "Eg", "area_percent_of_strongest": 12, "kinetic_energy_and_motion": "O 85%"}, {"frequency_cm-1": 398, "symmetry": "B1g", "area_percent_of_strongest": 19, "kinetic_energy_and_motion": "O 100%"}, {"frequency_cm-1": 443, "symmetry": "Eg", "area_percent_of_strongest": 35, "kinetic_energy_and_motion": "O 98%"}, {"frequency_cm-1": 505, "symmetry": "A1g", "area_percent_of_strongest": 22, "kinetic_energy_and_motion": "O 99%"}, {"frequency_cm-1": 546, "symmetry": "B2g", "area_percent_of_strongest": 25, "kinetic_energy_and_motion": "O 100%; stretches Mo–O"}, {"frequency_cm-1": 551, "symmetry": "Eg", "area_percent_of_strongest": 7, "kinetic_energy_and_motion": "O 99%; stretches Mo–O"}, {"frequency_cm-1": 584, "symmetry": "A1g", "area_percent_of_strongest": 26, "kinetic_energy_and_motion": "O 96%; stretches Mo–O"}, {"frequency_cm-1": 655, "symmetry": "B2g", "area_percent_of_strongest": "<1", "kinetic_energy_and_motion": "O 80%, Sc 20%"}, {"frequency_cm-1": 812, "symmetry": "A1g", "area_percent_of_strongest": 100, "kinetic_energy_and_motion": "O 100%; stretches Mo–O"}, {"frequency_cm-1": 831, "symmetry": "B2g", "area_percent_of_strongest": "<1", "kinetic_energy_and_motion": "O 98%; stretches Mo–O"}], "optical_modes_by_where_symmetry_allows_them": {"Raman": "4A1g + 2B1g + 4B2g + 6Eg", "infrared": "4A2u + 8Eu", "neither Raman nor infrared": "A1u + 2A2g + 5B1u + B2u"}, "mean_electronic_permittivity": 5.66}, "structure": {"cell": {"a": 4.752, "c": 9.309}, "sites": [["Sc", "4e", 0, 0, 0.3333], ["Mo", "2a", 0, 0, 0], ["O", "4f", 0.2875, 0.2875, 0], ["O", "8j", 0.3101, 0.3101, 0.3472]], "relaxed_in": "r²SCAN", "starting_structure": "a calculated one from the Alexandria database"}, "ground_state": {"method": "r²SCAN", "program": "dft", "energy_above_hull_meV_per_atom": 50, "magnetic_order": "none"}, "notes_on_the_results": {"notes": ["In the vibration at 812 cm⁻¹, with the largest move of an atom taken as 0.1 Å, the first-order changes of length include +0.09 to +0.10 Å for Mo–O (1.91 to 1.93 Å long) and −0.08 to 0.00 Å for Sc–O (2.09 to 2.11 Å long, and changing most at 2.09).", "For the three strongest lines, the sites with at least 15% of the kinetic energy are: O2 (71%) and O1 (29%) in the A1g line at 812 cm⁻¹; O1 (77%) and O2 (21%) in the Eg line at 443 cm⁻¹; O1 (54%) and O2 (42%) in the A1g line at 584 cm⁻¹. An element's sites are numbered in the structure's order.", "With a least direct gap of only 2.13 eV in r²SCAN, the Raman strengths are rough, and in our test a gap of 1.2 eV gave ZnO the wrong strongest line. They grow fast as a gap narrows, so any error in the gap shows in them, and a laser of 2.33 eV that is near the real gap, or above it, gives other strengths, by resonance.", "A separate calculation of its harmonic spectrum, by frozen waves, found no imaginary mode at its own wavevectors."]}, "run_times": {"this_property": ["r²SCAN DFPT Γ-point phonons, permittivity and Born charges with their ground state (18 atoms, 64 k-points, further k-points of its own for the field's response): 1.7 min on 4 vCPUs (Intel Xeon 6975P-C).", "r²SCAN DFPT Γ-point phonons with their ground state (18 atoms, 294 k-points): 54 s on 16 vCPUs (AMD EPYC).", "r²SCAN DFPT Raman tensors and χ⁽²⁾ with their ground state (18 atoms, 75 k-points, further k-points of its own for the field's response): 47 s on 16 vCPUs (AMD EPYC).", "Together these used 34 vCPU-minutes."]}}